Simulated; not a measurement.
{"formula": "KInS2", "space_group": "C2/c", "property": "the gap and the moments in HISS, a hybrid with two range separations", "method": {"name": "a middle-range hybrid, starting from the crystal as relaxed in r²SCAN+rVV10", "program": "dft", "run_in": "HISS", "in_general": "HISS has exact exchange only at middle range (Lucero et al., 2012). Spin–orbit coupling and zero-point motion are left out. Allowing for those, in our tests it usually beat HSE06 in main-group semiconductors above 1.5 eV (tetrahedral ones mostly within 0.3), copper and silver halides, and wide-gap ionic crystals, though there it stays too narrow. Narrower gaps were too wide, and transition-metal oxides' by up to 3 eV. The DFT code gives the levels and the moments, and our own scripts find the band edges among them.", "caveats": ["The authors of HISS fitted its three parameters partly to the band gaps of a small set of solids, and this crystal may have been among them."]}, "notes": ["The DFT code calculated the crystal as relaxed in r²SCAN+rVV10, with no atom moved, in HISS, which has exact exchange only at middle range, on PBE: at most 36%, where two electrons are 0.8 Å apart, and none where they meet or are far apart."], "values": {"band_gap_by_HISS_in_eV": 3.75, "excess_of_the_least_direct_gap_over_the_band_gap_by_HISS_in_eV": 0}, "structure": {"cell": {"a": 10.991, "b": 10.99, "c": 14.999, "beta": 101.72}, "sites": [["K", "8f", 0.0412, 0.1966, 0.3819], ["K", "8f", 0.2089, 0.4506, 0.1195], ["In", "8f", 0.0992, 0.1827, 0.6549], ["In", "8f", 0.1497, 0.4309, 0.8479], ["S", "4e", 0, 0.4336, 0.25], ["S", "4e", 0, 0.9536, 0.25], ["S", "8f", 0.0443, 0.3146, 0.9494], ["S", "8f", 0.2008, 0.0627, 0.5522], ["S", "8f", 0.2387, 0.1959, 0.2447]], "relaxed_in": "r²SCAN+rVV10", "starting_structure": "a measured one from the Crystallography Open Database"}, "notes_on_the_results": {"notes": ["Band gap (HISS): 3.75 eV, direct, at Γ. r²SCAN+rVV10's own gap is 2.66 eV, and direct."]}, "run_times": {"this_calculation": ["HISS single point with band energies (32 atoms, 12 k-points, bands at 3 k-points): 4.7 min on 32 vCPUs (Intel Xeon)."]}}